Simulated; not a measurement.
{"material": "amorphous Sb₃₂S₆₈", "family": "infrared chalcogenide glasses", "design": {"base": "S", "second": "Sb", "second_percent": 32, "third": null, "third_percent": 0, "fourth": null, "fourth_percent": 0}, "nominal_atomic_percent": {"S": 68.0, "Sb": 32.0}, "method": "One cell of this glass. A learned potential (a NEP) made a melt of about 100 atoms at 1400 K. The DFT code then cooled it on r²SCAN+rVV10's own forces, from 1200 to 300 K at 14 K/ps under 0.3 GPa, at Γ, with large-core PAW datasets, a cutoff of 300 eV, a smearing of 0.15 eV, steps of 7 fs and a loose convergence of the electrons. It then relaxed the atoms and the volume at 0 K, with its usual datasets. One cell's values scatter about the glass's. The load was chosen to bring six trial glasses near their measured densities when a learned potential cooled them. So fast a quench leaves more disorder than a real glass has, and the composition may really crystallise or unmix. The DFT code calculated the cells in r²SCAN+rVV10 at Γ, without spin. A cell counts as relaxed if no force is over 0.15 eV/Å. A learned potential proposes how the ions follow a strain or a field, and directions in which it slides are pinned. That can leave one cell's modulus a fifth too high. The moduli are Voigt's averages, an upper bound. Neighbours are counted within 0.4 Å of the sum of their covalent radii but not across four-membered rings, and their means are over the atoms. The mean bond length averages each kind of bond's median. The formation energy is from the elements' crystals, in the same build and at the same cutoff but on their own k-meshes, with no correction. The electrons' responses are plain r²SCAN's. ε∞ and the Born charges are by perturbation theory, on a shifted 2×2×2 mesh. The spectrum is the DFT code's, of independent electrons on a 2×2×2 mesh, with the empty bands raised by HSE06's shift. Tauc's line is fitted where α is 100,000 to 400,000 per cm. The index is at 1550 nm, from that spectrum alone. The index leaves out the defects' absorption, below the Tauc gap or under 0.25 eV in r²SCAN. From that cut up to the foot of the range of Tauc's fit, or to 0.2 eV above the cut if that is higher, ε₂ is capped by a curve of Tauc's form, (1 − cut/E)², which is scaled to meet the spectrum there, so that ε₂ falls to zero with no step. That shape is a choice. The cut, and the share of ε₂ that the cap keeps, are the whole glass's. A nearly gapless cell's index can be a fifth from the others'. In plain r²SCAN this cell's gap is 1.59 eV at Γ, but 1.46 eV on the spectrum's mesh, so a gap at Γ overstates its band gap.", "check_against_measurements": "None of these values has been checked against measurements.", "atoms_in_the_cell": {"S": 68, "Sb": 32}, "density_g_per_cm3": 3.584, "youngs_modulus_gpa": null, "mean_coordination": 2.34, "mean_bond_length_angstrom": 2.405, "formation_energy_ev_per_atom": -0.14, "static_dielectric_constant": 11.266, "refractive_index": 2.565, "tauc_gap_ev": 1.839, "bulk_modulus_gpa": null, "shear_modulus_gpa": null, "electronic_dielectric_constant": 6.781, "hse06_gap_between_levels_at_gamma_ev": 2.03, "failures": [], "structure_relaxed_by_dft": {"cubic_cell_side_angstrom": 14.121, "positions_angstrom": {"S": [[0.05, 14.096, 5.661], [2.984, 8.159, 4.237], [6.62, 10.904, 9.233], [9.355, 4.376, 4.607], [7.422, 4.635, 3.91], [4.688, 9.564, 7.12], [8.836, 8.115, 8.058], [10.421, 13.088, 12.536], [12.347, 7.638, 13.667], [10.082, 10.412, 0.764], [1.834, 8.878, 12.544], [0.992, 0.773, 8.805], [5.889, 1.249, 3.087], [3.979, 11.123, 2.128], [9.079, 7.038, 1.525], [0.984, 3.656, 13.149], [6.929, 12.344, 0.759], [11.067, 12.247, 5.74], [6.202, 3.713, 5.321], [0.839, 11.482, 0.428], [6.939, 9.587, 5.04], [12.67, 12.584, 9.929], [12.714, 3.341, 7.345], [12.802, 13.174, 2.357], [11.721, 3.862, 0.626], [2.913, 5.873, 0.586], [9.277, 13.24, 9.027], [8.762, 1.777, 1.808], [7.7, 5.449, 10.212], [0.925, 7.029, 12.269], [6.315, 13.892, 11.451], [6.15, 4.321, 0.684], [11.271, 1.36, 4.562], [3.817, 1.182, 3.05], [11.124, 8.338, 10.452], [11.48, 9.745, 2.115], [12.146, 6.692, 7.148], [0.592, 3.183, 2.853], [13.673, 11.135, 13.061], [5.219, 7.003, 12.344], [12.808, 5.297, 10.511], [0.201, 6.278, 3.896], [13.486, 4.399, 3.962], [4.493, 2.105, 9.671], [5.442, 10.361, 12.428], [9.369, 2.232, 7.542], [7.182, 13.339, 6.357], [1.909, 6.268, 7.447], [8.527, 2.861, 12.7], [2.191, 6.046, 11.012], [1.332, 9.804, 7.594], [3.602, 12.35, 9.002], [1.183, 2.365, 11.55], [12.156, 10.177, 7.976], [6.58, 4.641, 7.1], [0.735, 10.225, 11.496], [6.084, 0.268, 7.727], [3.843, 11.602, 12.66], [4.047, 4.081, 9.423], [2.5, 2.844, 6.271], [1.617, 13.401, 0.223], [11.256, 1.834, 10.33], [8.133, 8.539, 11.729], [3.267, 2.069, 1.263], [8.545, 10.042, 3.802], [5.744, 6.529, 6.889], [4.809, 12.051, 3.767], [14.042, 10.344, 4.514]], "Sb": [[11.639, 1.204, 7.944], [8.303, 11.434, 7.526], [8.978, 1.973, 5.118], [8.008, 9.285, 1.463], [7.553, 0.996, 9.616], [2.392, 5.941, 5.081], [4.208, 13.006, 0.539], [13.717, 2.392, 0.685], [7.023, 12.993, 3.025], [10.539, 11.596, 10.61], [0.594, 12.634, 3.795], [1.918, 13.247, 10.473], [10.328, 1.942, 14.041], [7.552, 6.225, 12.536], [7.325, 11.671, 11.462], [11.258, 4.903, 8.557], [11.818, 9.914, 5.577], [10.707, 13.296, 3.552], [3.412, 1.238, 11.799], [3.288, 9.875, 9.087], [7.882, 7.424, 5.924], [6.825, 1.98, 0.276], [4.053, 4.343, 2.029], [11.104, 6.417, 11.955], [2.766, 10.147, 5.64], [3.864, 4.987, 12.557], [12.437, 0.161, 11.706], [1.711, 3.942, 8.334], [2.239, 0.418, 6.733], [6.933, 7.773, 9.635], [11.505, 7.26, 1.812], [13.086, 8.031, 8.989]]}}, "notes_on_the_results": {"why_null": "Values of youngs_modulus_gpa, bulk_modulus_gpa and shear_modulus_gpa that aren't known to be sound are left out."}, "run_times": ["melt and quench on a learned NEP in LAMMPS, and an anneal on PET-MAD-S 1.6, of which only 4 hot melts are used here, 6 runs (100 atoms): 1,162 to 1,201 s each on 4 vCPUs (AMD EPYC).", "r²SCAN+rVV10 dynamics in the DFT code, for one of a quench's four stages, 16 runs (100 atoms): 227 to 370 s each on one H100.", "r²SCAN+rVV10 relaxation, 4 runs (100 atoms): 58 to 138 s each on 8 vCPUs (AMD EPYC).", "r²SCAN optical spectrum and HSE06 levels in the DFT code, 4 runs (100 atoms): 75 to 98 s each on 16 vCPUs (AMD EPYC, Intel Xeon).", "r²SCAN+rVV10 elastic constants in the DFT code, with the ions' moves proposed by the learned potential PET-MAD-S 1.6, 4 runs (100 atoms): 171 to 260 s each on 16 vCPUs (AMD EPYC).", "r²SCAN response to a field in the DFT code, 4 runs (100 atoms): 16 to 18 s each on one H100.", "r²SCAN+rVV10 force constants in the DFT code, along moves proposed by the learned potential PET-MAD-S 1.6, 4 runs (100 atoms): 174 to 335 s each on 16 vCPUs (AMD EPYC, Intel Xeon)."]}